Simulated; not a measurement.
{"material": "P6/mmm ScB₂(0001) on Fm-3m Al(111)", "family": "joints between two conductors", "design": {"substrate": "Al", "film": "ScB2", "fit": 1}, "method": "One abrupt interface between two stoichiometric slabs in vacuum, at 0 K, with the film strained to the substrate. Indices are on the axes of each space group's standard setting. Each crystal was relaxed beforehand in r²SCAN+rVV10 in VASP. The learned potential PET-MAD ranked its faces and endings, and with D3 chose the arrangement, and but for magnetic metals and some other magnets set the film's thinning and inner displacements and each slab's far face, which DFT holds as they are. r²SCAN+rVV10 in our DFT code (PAW, 480 eV, dipole correction) relaxed up to 6 Å on each side of the interface, and the same atoms of each slab alone, for up to three pairs of endings. The values are those of the pair with the highest work of separation less the cost of its two cuts, which is the potential's less what the bare slabs gain in DFT.", "check_against_measurements": {"summary": "The works were compared with published values for 30 pairs. The 6 pairs of solid elements, whose values rest on estimated surface energies, were 0.27 J/m² off (root mean square), but the 24 of a metal on a carbide, nitride or boride, mostly measured as liquid drops and then raised by 28% (the median by which the solid metals' calculated surface energies exceed their liquids' measured surface tensions), were 1.3 J/m² too high on average, and their differences hardly beat predicting none (1.15 against 1.26 J/m²). The work functions of 41 faces, nearly all of elements, were 0.31 eV off, and 0.11 eV too low on average. Works between other compounds, and the distance, are unchecked. About a fifth of the library was added after this comparison: most of its magnets, ordered alloys and semimetals, every crystal of over 24 atoms, and those with Pr, Nd or a noble gas.", "properties": {"work of separation": {"bar": "missed, with an error in a change of 1.18 J/m², against a bar of 0.45 and 1.44 for predicting no change", "least_change_taken_as_resolved": "1.45 J/m²"}, "contact potential": {"bar": "missed, with an error in a change of 0.41 eV, against a bar of 0.30 and 0.82 for predicting no change", "least_change_taken_as_resolved": "0.45 eV"}}}, "warnings": ["Nothing tests how far the two crystals would react in time, or whether this interface could be grown. Other faces, endings or oxygen contents can give very different values."], "substrate": {"formula": "Al", "space_group": "Fm-3m", "lattice_lengths_A": [3.978, 3.978, 3.978], "face": "(111)", "cells_in_the_ending": 1, "outer_planes_before_relaxing": "Al, Al at 2.3 Å", "bare_work_function_eV": 4.1}, "film": {"formula": "ScB2", "space_group": "P6/mmm", "lattice_lengths_A": [3.143, 3.143, 3.53], "face": "(0001)", "cells_in_the_ending": 1, "outer_planes_before_relaxing": "B₂, Sc at 1.8 Å", "on_the_relaxed_bare_face": "each element's outermost atom lies at a depth of 0.0 Å for B and 1.5 Å for Sc", "note": "The lattice lengths are the unstrained crystal's, and the bare levels the strained film's.", "bare_work_function_eV": 5.61}, "fit": "7 cells of ScB₂(0001) on 9 of Al(111), with [1-540] along [10-1], in 61.7 Å² and 138 atoms; the film is strained by +1.5% and +1.5% in the plane and −0.3% along its normal", "values": {"work_of_separation_J_per_m2": 3.6, "shortest_distance_across_A": 2.12, "contact_potential_eV": 1.52}, "standard_errors": {}, "definitions": {"work_of_separation_J_per_m2": "The energy to part the interface into two relaxed slabs, with the film still strained.", "shortest_distance_across_A": "The shortest distance between an atom of the substrate and one of the film.", "contact_potential_eV": "The film's work function less the substrate's, on the bare faces that join."}, "search": ["the learned potential PET-MAD, with D3's dispersion, relaxed 32 placings of 2 pairs of endings, and has a work of separation of 3.69 J/m² for this one", "ScB₂ ends, before relaxing and in one cell of its face, in B₂, Sc at 1.8 Å"], "other_endings": ["in the same DFT with ScB₂ ending in Sc, B₂ at 1.8 Å, which ranks 0.89 J/m² behind: contact potential +0.00 eV and work of separation 2.74 J/m², with a bare work function of 4.10 eV for ScB₂ and Sc–Al nearest across (its joined cell's furthest atom, of Al, moved 0.33 Å)"], "bonding": "shortest distance across 2.12 Å (B–Al, the film's atom first); contacts within 1.17 times their covalent radii and 0.7 Å of both atoms' shortest: B–Al 27.6 per nm² at 2.12–2.40 Å", "structure": {"cell_A": [[8.438, 0.0, 0.0], [-4.219, 7.308, 0.0], [0.0, 0.0, 40.32]], "symbols": "Al Al Al Al Al Al Al Al Al Al Al Al Al Al Al Al Al Al Al Al Al Al Al Al Al Al Al Al Al Al Al Al Al Al Al Al Al Al Al Al Al Al Al Al Al Al Al Al Al Al Al Al Al Al Sc B B Sc B B Sc B B Sc B B Sc B B Sc B B Sc B B Sc B B Sc B B Sc B B Sc B B Sc B B Sc B B Sc B B Sc B B Sc B B Sc B B Sc B B Sc B B Sc B B Sc B B Sc B B Sc B B Sc B B Sc B B Sc B B Sc B B Sc B B", "substrate_atoms": 54, "positions_from_the_learned_potential_A": [[1.4, 0.8, 7.38], [0.0, 1.62, 9.7], [0.0, 0.0, 12.0], [1.41, 0.81, 14.29], [-0.01, 1.6, 16.65], [-4.11, 7.29, 19.18], [-0.0, 3.24, 7.38], [-1.4, 4.06, 9.7], [-1.41, 2.44, 12.0], [-0.0, 3.25, 14.29], [-1.4, 4.04, 16.55], [6.97, 2.44, 18.86], [-1.41, 5.67, 7.38], [-2.81, 6.49, 9.7], [5.63, 4.87, 12.0], [-1.41, 5.68, 14.29], [-2.84, 6.52, 16.6], [-2.8, 4.86, 18.7], [4.22, 0.8, 7.38], [2.81, 1.62, 9.7], [2.81, 0.0, 12.0], [4.22, 0.81, 14.29], [2.8, 1.64, 16.59], [2.85, 0.02, 18.74], [2.81, 3.24, 7.38], [1.41, 4.06, 9.7], [1.41, 2.44, 12.0], [2.81, 3.25, 14.29], [1.39, 4.06, 16.56], [1.37, 2.51, 18.82], [1.4, 5.67, 7.38], [0.0, 6.49, 9.7], [-0.0, 4.87, 12.0], [1.41, 5.68, 14.29], [-0.0, 6.49, 16.53], [-0.03, 4.89, 18.76], [7.03, 0.8, 7.38], [5.63, 1.62, 9.7], [5.63, 0.0, 12.0], [7.03, 0.81, 14.29], [5.63, 1.61, 16.62], [1.39, 7.26, 18.79], [5.62, 3.24, 7.38], [4.22, 4.06, 9.7], [4.22, 2.44, 12.0], [5.63, 3.25, 14.29], [4.22, 4.06, 16.56], [4.2, 2.44, 18.78], [4.22, 5.67, 7.38], [2.81, 6.49, 9.7], [2.81, 4.87, 12.0], [4.22, 5.68, 14.29], [2.83, 6.51, 16.6], [2.79, 4.86, 18.73], [-1.59, 5.23, 32.94], [5.64, 3.83, 31.25], [5.04, 5.57, 31.25], [-1.59, 5.23, 29.47], [5.64, 3.83, 27.72], [5.04, 5.57, 27.72], [-1.59, 5.22, 25.96], [5.64, 3.83, 24.2], [5.04, 5.57, 24.21], [-1.6, 5.22, 22.45], [5.63, 3.79, 20.66], [5.02, 5.55, 20.7], [0.21, 0.01, 32.94], [3.23, 5.92, 31.25], [6.84, 0.35, 31.25], [0.22, 0.01, 29.47], [3.23, 5.92, 27.72], [6.85, 0.35, 27.72], [0.22, 0.0, 25.96], [3.23, 5.92, 24.21], [6.85, 0.35, 24.21], [0.21, 0.0, 22.43], [3.2, 5.91, 20.7], [6.82, 0.39, 20.67], [3.83, 4.18, 32.94], [2.63, 2.79, 31.25], [2.02, 4.53, 31.25], [3.83, 4.18, 29.47], [2.63, 2.79, 27.72], [2.03, 4.53, 27.72], [3.83, 4.18, 25.96], [2.63, 2.79, 24.2], [2.02, 4.53, 24.21], [3.83, 4.19, 22.45], [2.67, 2.8, 20.66], [1.99, 4.53, 20.75], [6.24, 2.1, 32.94], [5.04, 0.7, 31.25], [4.43, 2.44, 31.25], [6.24, 2.09, 29.47], [5.04, 0.7, 27.72], [4.44, 2.44, 27.72], [6.24, 2.09, 25.96], [5.04, 0.7, 24.21], [4.44, 2.44, 24.21], [6.26, 2.1, 22.45], [5.01, 0.74, 20.73], [4.44, 2.44, 20.87], [1.42, 6.27, 32.94], [0.21, 4.88, 31.25], [-0.39, 6.61, 31.25], [1.42, 6.27, 29.47], [0.22, 4.88, 27.72], [-0.39, 6.62, 27.72], [1.42, 6.27, 25.96], [0.22, 4.87, 24.21], [-0.39, 6.61, 24.2], [1.42, 6.28, 22.45], [0.23, 4.88, 20.87], [-0.37, 6.58, 20.66], [0.82, 3.14, 32.94], [-0.39, 1.74, 31.25], [-0.99, 3.48, 31.25], [0.82, 3.14, 29.47], [-0.39, 1.74, 27.72], [-0.99, 3.48, 27.72], [0.82, 3.14, 25.96], [-0.38, 1.74, 24.21], [-0.99, 3.48, 24.21], [0.83, 3.12, 22.45], [-0.36, 1.76, 20.69], [-0.94, 3.51, 20.71], [3.23, 1.05, 32.94], [-2.2, 6.96, 31.25], [1.42, 1.4, 31.25], [3.23, 1.05, 29.47], [-2.19, 6.96, 27.72], [1.42, 1.4, 27.72], [3.23, 1.05, 25.96], [-2.2, 6.96, 24.21], [1.42, 1.39, 24.21], [3.22, 1.04, 22.45], [-2.2, 6.93, 20.73], [1.45, 1.36, 20.69]], "relaxed_positions_A": [[1.4, 0.8, 7.38], [0.0, 1.62, 9.7], [0.0, 0.0, 12.0], [1.41, 0.81, 14.29], [0.05, 1.58, 16.62], [-4.09, 7.28, 19.27], [-0.0, 3.24, 7.38], [-1.4, 4.06, 9.7], [-1.41, 2.44, 12.0], [0.0, 3.25, 14.29], [-1.35, 4.02, 16.54], [7.11, 2.43, 18.84], [-1.41, 5.67, 7.38], [-2.81, 6.49, 9.7], [5.63, 4.87, 12.0], [-1.41, 5.68, 14.29], [-2.78, 6.49, 16.6], [-2.73, 4.83, 18.77], [4.22, 0.8, 7.38], [2.81, 1.62, 9.7], [2.81, 0.0, 12.0], [4.22, 0.81, 14.29], [2.87, 1.6, 16.57], [2.93, -0.06, 18.79], [2.81, 3.24, 7.38], [1.41, 4.06, 9.7], [1.41, 2.44, 12.0], [2.81, 3.25, 14.29], [1.46, 4.03, 16.55], [1.5, 2.41, 18.8], [1.4, 5.67, 7.38], [0.0, 6.49, 9.7], [0.0, 4.87, 12.0], [1.41, 5.68, 14.29], [0.06, 6.46, 16.54], [0.07, 4.83, 18.8], [7.03, 0.8, 7.38], [5.63, 1.62, 9.7], [5.63, 0.0, 12.0], [7.03, 0.81, 14.29], [5.68, 1.59, 16.58], [1.5, 7.26, 18.82], [5.62, 3.24, 7.38], [4.22, 4.06, 9.7], [4.22, 2.44, 12.0], [5.63, 3.25, 14.29], [4.27, 4.03, 16.58], [4.3, 2.39, 18.83], [4.22, 5.67, 7.38], [2.81, 6.49, 9.7], [2.81, 4.87, 12.0], [4.22, 5.68, 14.29], [2.89, 6.48, 16.61], [2.87, 4.82, 18.8], [-1.61, 5.22, 33.0], [5.62, 3.83, 31.31], [5.02, 5.57, 31.31], [-1.61, 5.22, 29.53], [5.63, 3.83, 27.78], [5.02, 5.57, 27.78], [-1.61, 5.22, 26.02], [5.63, 3.83, 24.27], [5.03, 5.57, 24.28], [-1.61, 5.22, 22.52], [5.62, 3.8, 20.78], [5.01, 5.55, 20.79], [0.2, 0.0, 33.0], [3.21, 5.92, 31.31], [6.83, 0.35, 31.31], [0.2, 0.0, 29.53], [3.22, 5.92, 27.78], [6.83, 0.35, 27.78], [0.2, 0.0, 26.02], [3.22, 5.92, 24.27], [6.84, 0.35, 24.28], [0.2, -0.0, 22.5], [3.19, 5.91, 20.81], [6.82, 0.37, 20.78], [3.82, 4.18, 33.0], [2.61, 2.78, 31.31], [2.01, 4.52, 31.31], [3.82, 4.18, 29.53], [2.61, 2.79, 27.78], [2.01, 4.53, 27.78], [3.82, 4.18, 26.02], [2.61, 2.78, 24.27], [2.01, 4.53, 24.27], [3.82, 4.18, 22.52], [2.63, 2.79, 20.77], [1.99, 4.54, 20.83], [6.23, 2.09, 33.0], [5.02, 0.7, 31.31], [4.42, 2.44, 31.31], [6.23, 2.09, 29.53], [5.02, 0.7, 27.78], [4.42, 2.44, 27.78], [6.23, 2.09, 26.02], [5.02, 0.7, 24.28], [4.42, 2.44, 24.28], [6.23, 2.09, 22.52], [5.0, 0.72, 20.79], [4.42, 2.44, 20.94], [1.4, 6.27, 33.0], [0.2, 4.87, 31.31], [-0.4, 6.61, 31.31], [1.41, 6.27, 29.53], [0.2, 4.87, 27.78], [-0.4, 6.61, 27.78], [1.41, 6.26, 26.02], [0.2, 4.87, 24.28], [-0.4, 6.61, 24.27], [1.4, 6.27, 22.52], [0.2, 4.88, 20.93], [-0.4, 6.59, 20.79], [0.8, 3.14, 33.0], [-0.4, 1.74, 31.31], [-1.01, 3.48, 31.31], [0.8, 3.14, 29.53], [-0.4, 1.74, 27.78], [-1.0, 3.48, 27.78], [0.81, 3.13, 26.02], [-0.4, 1.74, 24.28], [-1.0, 3.48, 24.27], [0.81, 3.14, 22.52], [-0.39, 1.76, 20.81], [-0.98, 3.5, 20.8], [3.21, 1.05, 33.0], [-2.21, 6.96, 31.31], [1.41, 1.39, 31.31], [3.22, 1.05, 29.53], [-2.21, 6.96, 27.78], [1.41, 1.39, 27.78], [3.22, 1.05, 26.02], [-2.21, 6.96, 24.27], [1.41, 1.39, 24.28], [3.21, 1.04, 22.52], [-2.21, 6.94, 20.82], [1.42, 1.39, 20.8]], "largest_force_eV_per_A": 0.046}, "run_times": ["structure search with the learned potential PET-MAD and D3 (138 atoms): 124 s on 16 vCPUs (Intel Xeon).", "r²SCAN+rVV10 relaxation of a slab in our DFT code, 5 runs (54 to 138 atoms): 17 to 100 s each on 16 vCPUs (AMD EPYC).", "r²SCAN+rVV10 single point of a slab in our DFT code, 5 runs (54 to 138 atoms): 11 to 98 s each on 16 vCPUs (AMD EPYC)."]}